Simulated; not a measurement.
{"formula": "Pt3InO6", "space_group": "Cmmm", "property": "relaxed structure and formation energy", "method": {"name": "r²SCAN", "program": "dft", "known_error": "On oxides and halides in our tests, it missed measured formation enthalpies by 0.07 eV per atom and volumes by 1% on average. Its competing phases and elements may have used any of our builds. Put on one zero, their energies agreed within 0.13 meV per atom in nine of ten, but about one magnetic run in fifty ended in another state."}, "notes": ["A learned potential took the relaxation's first steps, and DFT finished it. No distortion of lower symmetry was looked for, except any that an order of spins or orbitals brings, so the crystal may be unstable against one.", "The values with spin–orbit coupling rest on a further run, with no atom moved. All the others leave it out.", "The hull is built from a list of measured and predicted phases of these elements, in the same method. Most of those were relaxed by a learned potential and then loosely by DFT, which in a few left the potential's cell as it was.", "In our tests the cohesive energies of 22 transition metals missed by 0.4 eV per atom on average, and a compound carries its elements' errors in proportion.", "The states at the Fermi level are averaged over about 0.1 eV.", "A label such as Pt1 counts that element's sites, in the structure's order.", "The formation energy is relative to fcc Pt, tetragonal In and O₂ molecules.", "Our list of phases has no other structure of this formula, so none was compared."], "structure": {"cell": {"a": 6.993, "b": 9.954, "c": 3.416}, "sites": [["Pt", "2a", 0, 0, 0], ["Pt", "4f", 0.25, 0.25, 0.5], ["In", "2b", 0.5, 0, 0], ["O", "4j", 0, 0.3514, 0.5], ["O", "8p", 0.213, 0.1302, 0]], "relaxed_in": "r²SCAN", "before_relaxation": {"source": "a calculated one from the Alexandria database", "space_group": "Cmmm", "cell": {"a": 7.089, "b": 10.087, "c": 3.457}, "sites": [["Pt", "2a", 0, 0, 0], ["Pt", "4f", 0.25, 0.25, 0.5], ["In", "2b", 0.5, 0, 0], ["O", "4j", 0, 0.3506, 0.5], ["O", "8p", 0.212, 0.1301, 0]]}}, "values": {"formation_energy_eV_per_atom": -0.883, "energy_above_hull_meV_per_atom": 81, "cohesive_energy_eV_per_atom": 4.53, "band_gap_eV": 0.0, "states_at_fermi_level_per_eV_per_atom": 0.27, "unenhanced_sommerfeld_coefficient_mJ_per_K2_per_mol_of_atoms": 0.63, "density_g_per_cm3": 11.12, "volume_Å3_per_atom": 11.89, "magnetic_order": "none", "formation_energy_with_spin_orbit_eV_per_atom": -0.889, "band_gap_with_spin_orbit_eV": 0.0, "states_at_fermi_level_with_spin_orbit_per_eV_per_atom": 0.29, "dimensions_of_bonding": 3, "is_polar": false, "nearest_neighbours_Å": {"Pt–O": 1.97, "In–O": 2.26}, "neighbours": {"Pt1": "4 O at 1.97 Å [PtO₄ square, angles 82 to 98°]", "Pt2": "6 O (2 at 2.02 and 4 at 2.10 Å)", "In": "8 O (4 at 2.26 and 4 at 2.39 Å) [InO₈ cube]", "O1": "2 Pt at 2.02 Å (120° apart) and 2 In at 2.26 Å", "O2": "3 Pt (1 at 1.97 and 2 at 2.10 Å) and 1 In at 2.39 Å"}, "shortest_distances_of_other_pairs_Å": {"Pt–Pt": 3.42, "In–In": 3.42, "Pt–In": 3.49}, "lowest_mixture_of_other_formulas": [{"formula": "Pt2In2O7", "space_group": "Fd-3m", "share_of_atoms": 0.55, "formation_energy_eV_per_atom": -1.295, "structure_is_from": "the Materials Project"}, {"formula": "Pt3O4", "space_group": "Pm-3n", "share_of_atoms": 0.438, "formation_energy_eV_per_atom": -0.575, "structure_is_from": "the Materials Project"}, {"formula": "Pt", "share_of_atoms": 0.013}], "energy_above_that_mixture_meV_per_atom": 81}, "notes_on_the_results": {"notes": ["Through its 4 O, Pt1 shares edges with 2 In, and corners with 8 Pt (Pt–O–Pt 118°). Through its 6 O, Pt2 shares edges with 2 Pt and 4 In, and corners with 6 Pt (Pt–O–Pt 118 to 120°). Through its 8 O, In shares edges with 10 Pt and 2 In.", "Weak moments appear on a coarse mesh of k-points, but the finest leaves only a net 0.09 μB in its cell of 10 atoms, which counts as a trace."]}, "run_times": {"relaxation_and_ground_state": ["The learned potential PET-MAD, first guess at the structure, which DFT may not use (10 atoms): 10 s on 4 vCPUs (AMD EPYC).", "r²SCAN single point, 12 runs (10 atoms): from 7 s (240 k-points, light settings) to 23 s (256 k-points, spin-polarised, light settings) on 4 vCPUs, summing to 3.0 min.", "r²SCAN single point, 9 runs (spin-polarised): from 10 s (20 atoms, 128 k-points, light settings) to 25 s (20 atoms, 120 k-points, light settings) on 16 vCPUs (AMD EPYC), summing to 2.1 min.", "r²SCAN relaxation, 2 runs (10 atoms, 324 k-points, spin-polarised, 8 steps): 19 to 20 s each on 16 vCPUs (AMD EPYC).", "r²SCAN single point with band energies (10 atoms, 384 k-points, bands at 328 k-points): 12 s on 16 vCPUs (AMD EPYC).", "r²SCAN single point with density of states (10 atoms, 150 k-points, 1,200-point k-mesh for the density of states): 8 s on 16 vCPUs (AMD EPYC).", "r²SCAN+SOC single point with density of states (10 atoms, 150 k-points, 1,200-point k-mesh for the density of states): 22 s on 16 vCPUs (AMD EPYC).", "Together these used 68 vCPU-minutes."]}}